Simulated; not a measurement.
{"formula": "Co2VIn", "space_group": "P4/mmm", "property": "electric field gradients and quadrupole couplings", "method": {"name": "r²SCAN", "program": "dft", "known_error": "In our tests on 74 crystals, none a known magnet or with a U, 83 quadrupole couplings lay typically 10% from the measured ones, but small ones can be far off, and in four salts with nearly degenerate d orbitals Fe's Mössbauer splittings were mostly 1.6 to 3 times too large."}, "notes": ["The gradients are for atoms at rest. Vzz is the tensor's principal value of largest size. A coupling is the size of eQVzz/h, for the isotope's tabulated quadrupole moment Q (Stone, IAEA, INDC(NDS)-0833, 2021).", "Spin–orbit coupling is left out, which can move the gradients at and beside In. In our tests it moved some heavy elements' by next to nothing, and Bi's in Bi₂Se₃ by over half.", "The remaining notes are on the crystal's structure and ground state.", "r²SCAN puts the magnetic metals Cr, Fe and Co too low in energy beside many of their compounds, so one that has been made can seem unstable, most of all where that element is among its competing phases.", "r²SCAN can give a metal moments that are too large, or that the real one lacks, and can choose the wrong order."], "caution": "Some of these results are doubtful; see the notes after them.", "values": {"sites": {"Co": {"Vzz_1e21_V_per_m2": -3.44, "asymmetry": 0.0, "isotope": "59Co", "quadrupole_coupling_size_MHz": 35.0, "highest_NQR_line_MHz": 7.49}, "V": {"Vzz_1e21_V_per_m2": 2.8, "asymmetry": 0.0, "isotope": "51V", "quadrupole_coupling_size_MHz": 3.52, "highest_NQR_line_MHz": 0.753}, "In": {"Vzz_1e21_V_per_m2": -8.61, "asymmetry": 0.0, "Vzz_axis": "along c (towards a neighbouring V)", "isotope": "115In", "quadrupole_coupling_size_MHz": 161, "highest_NQR_line_MHz": 26.8}}}, "structure": {"cell": {"a": 3, "c": 6.039}, "sites": [["Co", "2g", 0, 0, 0.2134], ["V", "1c", 0.5, 0.5, 0], ["In", "1d", 0.5, 0.5, 0.5]], "relaxed_in": "r²SCAN", "starting_structure": "a guess, made by putting other elements into a known structure and scaling its cell"}, "ground_state": {"method": "r²SCAN", "program": "dft", "energy_above_hull_meV_per_atom": 24, "magnetic_order": "ferrimagnetic"}, "notes_on_the_results": {"notes": ["By Löwdin's projections, In's p orbital along the axis of Vzz holds 1.04 electrons, and the two across it 0.82 each on average. These counts move charge from anions to cations, so they compare only between sites with like neighbours, and to about 0.03 electron. In our tests such counts followed large changes of a gradient, but not always those of about 10%.", "At Co and V, a coarser mesh of k-points may change the gradient by up to a quarter, or by 0.04 × 10²¹ V/m² where it is small.", "The gradients are those of the magnetic state, whose order, uneven filling of the orbitals or slight distortion can give a site a gradient or an asymmetry that the structure's symmetry forbids. Where it makes a site's atoms differ, the largest is given. Vzz runs from −3.44 to −2.14 at Co. An NQR line leaves out the hyperfine field of that order, which would split it."]}, "run_times": {"this_property": ["r²SCAN single point with electric field gradients, 2 runs (8 atoms, spin-polarised): 41 s (1,734 k-points) and 80 s (3,610 k-points) on 16 vCPUs (AMD EPYC).", "r²SCAN single point (8 atoms, 768 k-points, spin-polarised): 80 s on 4 vCPUs (AMD EPYC).", "Together these used 38 vCPU-minutes."]}}